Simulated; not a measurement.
{"material": "amorphous Si₇₀B₂₅Zr₅ oxide", "nominal_atomic_percent": {"B": 8.7, "O": 65.22, "Si": 24.35, "Zr": 1.74}, "how_its_cells_were_made": "The learned potential PET-MAD-S 1.6 cooled 6 melts of about 99 atoms (starting temperature 4400 to 4500 K) at 120 K/ps, with its pressure corrected to DFT's, to 45% of their starting temperature, and then to 300 K in a few ps. VASP, in r²SCAN+rVV10 without spin, then relaxed each glass's atoms and volume at 0 K. Springs kept the hot anions from pairing. So fast a quench leaves more disorder than a real glass has, and the composition may really crystallise or unmix.", "cell": "Number 3 of 6. One cell's values scatter about the glass's.", "atoms_in_the_cell": {"B": 8, "O": 64, "Si": 24, "Zr": 2}, "structure": {"method": "A learned potential's quench, last relaxed in r²SCAN+rVV10 by our DFT code.", "cubic_cell_side_angstrom": 11.368, "positions_angstrom": {"B": [[2.31, 7.14, 3.97], [10.62, 7.62, 6.06], [2.78, 6.02, 9.2], [2.49, 0.33, 6.02], [1.85, 1.45, 8.33], [5.08, 10.24, 8.06], [6.37, 0.36, 0.06], [1.26, 10.57, 9.32]], "O": [[7.33, 2.53, 5.02], [2.86, 1.61, 2.83], [1.41, 9.79, 8.2], [10.61, 10.72, 7.01], [5.78, 10.95, 0.99], [5.4, 8.84, 8.03], [11.3, 5.12, 3.16], [3.87, 9.27, 0.43], [0.33, 8.47, 6.14], [2.4, 1.14, 7.11], [5.36, 1.45, 3.52], [6.57, 6.7, 6.98], [10.49, 6.78, 5.01], [5.86, 7.23, 4.54], [11.08, 7.85, 0.31], [3.52, 0.53, 5.14], [6.18, 4.43, 10.58], [3.99, 10.64, 2.82], [5.5, 8.57, 2.32], [9.65, 3.7, 4.62], [4.69, 5.94, 2.67], [4.74, 5.21, 5.84], [0.77, 2.85, 3.73], [8.56, 3.87, 6.98], [6.04, 1.71, 11.28], [1.65, 2.75, 8.67], [3.21, 3.52, 4.59], [7.33, 5.1, 5.02], [2.41, 6.04, 4.78], [5.24, 3.63, 1.56], [7.03, 11.33, 4.77], [2.69, 4.16, 2.16], [0.85, 9.99, 10.48], [10.4, 8.57, 9.26], [9.69, 10.03, 11.36], [10.04, 2.94, 2.19], [9.26, 6.1, 9.09], [5.63, 11.07, 7.13], [1.49, 0.54, 9.29], [7.36, 11.2, 10.64], [4.26, 10.5, 9.08], [9.95, 7.18, 2.49], [11.14, 4.26, 7.59], [2.33, 4.49, 6.8], [10.34, 5.3, 0.46], [9.65, 7.58, 6.99], [1.12, 7.46, 3.39], [2.83, 7.37, 9.45], [1.58, 5.4, 9.06], [9.32, 3.45, 9.47], [3.97, 5.28, 9.1], [10.19, 1.89, 7.44], [8.16, 0.23, 7.13], [1.59, 10.71, 5.75], [7.26, 9.22, 6.27], [9.61, 0.21, 9.33], [8.46, 6.85, 0.25], [7.84, 3.39, 0.82], [3.4, 7.92, 3.71], [7.83, 1.47, 2.66], [3.95, 5.43, 0.24], [7.86, 8.3, 8.67], [9.24, 1.19, 0.44], [5.53, 7.08, 10.26]], "Si": [[11.07, 6.67, 3.52], [8.24, 3.81, 5.41], [7.03, 10.82, 6.3], [0.62, 9.92, 6.79], [4.1, 4.79, 1.7], [3.93, 0.68, 3.59], [4.97, 5.58, 10.35], [9.33, 7.6, 8.56], [6.25, 3.23, 0.37], [9.94, 6.84, 0.9], [2.33, 3.05, 3.31], [4.88, 7.43, 3.28], [6.81, 8.21, 7.45], [8.97, 11.34, 10.77], [6.12, 6.02, 5.58], [6.89, 1.37, 3.99], [9.64, 0.41, 7.73], [8.77, 2.2, 1.57], [1.33, 4.19, 8.02], [9.8, 3.4, 7.93], [10.76, 3.65, 3.45], [3.2, 4.84, 5.52], [4.76, 9.86, 1.64], [10.87, 9.11, 10.71]], "Zr": [[4.23, 8.6, 9.99], [8.79, 5.02, 10.66]]}}, "density": {"method": "The volume that VASP's r²SCAN+rVV10 gave after the learned potential's quench.", "known_error": "It was 4% from the measured density (root mean square) in 45 oxide glasses and dense films.", "g_per_cm3": 2.22}, "thermal_conductivity": {"method": "Calculated by the harmonic theory of Allen and Feldman, in r²SCAN+rVV10 without spin, by our plane-wave PAW DFT code. That relaxed the cell's atoms again at its volume, to 0.003 eV/Å, and found its force constants by perturbation theory, at 500 eV and Γ. They were interpolated to 4×4×4 wavevectors, with the long-ranged forces of the Born charges. A mode's diffusivity sums its couplings to the others by the heat flux, and we gave that sum's delta function a Gaussian's standard deviation of 1.6 meV, which is four spacings of the lower half of the modes. The modes have Bose–Einstein statistics, and the structure is frozen at every temperature. Anharmonicity, the long free paths of sound waves, any electrons' heat and a film's interfaces are left out.", "known_error": "It usually reads low, and it failed its check on films. For about 55 bulk oxide glasses at room temperature, it gave a median 0.8 of the measured value, and 0.65 to 1.1 for eight in ten. About a quarter of those were measured as diffusivities, which we multiplied by our own heat capacities. For 19 oxide and nitride films the median was 0.8 too, but that range was 0.5 to 1.6, and it predicted the changes between one laboratory's films no better than assuming none. In–Zn and In–Ga–Zn oxides read 0.45 to 0.75, and no oxide of Hf or Zr could be checked. Other temperatures are nearly unchecked, and the cold values can be much lower still, as Si₃N₄'s was at 100 K.", "at_300_k_w_per_m_k": 0.76, "along_x_y_and_z_at_300_k_w_per_m_k": [0.756, 0.807, 0.718], "by_temperature_w_per_m_k": {"100 K": 0.402, "150 K": 0.54, "200 K": 0.636, "250 K": 0.707, "300 K": 0.76, "400 K": 0.836, "500 K": 0.885, "600 K": 0.917}}, "dielectric_response": {"method": "Perturbation theory in r²SCAN+rVV10 by our DFT code, on a shifted 2×2×2 mesh, with the ions' part from the harmonic modes at Γ. One soft mode can dominate that part in a cell.", "known_error": "These weren't themselves checked against measurements. In 356 oxide cells both constants were a median 2% above those of a method in VASP, whose static constant erred by about 25% against measured oxides. That one was 1.6 to 1.8 times too high for five of nine films with much La or Zr, and only 0.4 to 0.6 of the four highest measured constants, those of Nb₂O₅, SrTa₂O₆, LaLuO₃ and a bismuth borate.", "electronic_dielectric_constant": 2.18, "static_dielectric_constant": 3.92, "mean_born_charges_e": {"B": 2.23, "O": -1.62, "Si": 3.25, "Zr": 3.93}}, "run_times": ["r²SCAN+rVV10 relaxation, perturbation theory with a field and Allen–Feldman sums in our DFT code (98 atoms): 313 s on 16 vCPUs (AMD EPYC)."]}